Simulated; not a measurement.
{"formula": "Ca2Pt3ZnSi4", "space_group": "P-4m2", "property": "electric field gradients and quadrupole couplings", "method": {"name": "r²SCAN", "program": "dft", "known_error": "These runs use's own PAW data, which differ from the ground state's."}, "notes": ["The gradients are for atoms at rest. Vzz is the tensor's principal value of largest size. A coupling is the size of eQVzz/h, for the isotope's tabulated quadrupole moment Q (Stone, IAEA, INDC(NDS)-0833, 2021). A site's number counts its element's sites in the structure's order.", "Spin–orbit coupling is left out, which can move the gradients at and beside Pt. In our tests it moved some heavy elements' by next to nothing, and Bi's in Bi₂Se₃ by over half."], "caution": "Some of these results are doubtful; see the notes after them.", "structure": {"cell": {"a": 4.161, "c": 10.056}, "sites": [["Ca", "2g", 0, 0.5, 0.25], ["Pt", "1a", 0, 0, 0], ["Pt", "2g", 0, 0.5, 0.6236], ["Zn", "1b", 0.5, 0.5, 0], ["Si", "1c", 0.5, 0.5, 0.5], ["Si", "1d", 0, 0, 0.5], ["Si", "2g", 0, 0.5, 0.8625]], "relaxed_in": "r²SCAN", "starting_structure": "a calculated one from the Alexandria database"}, "values": {"sites": {"Ca": {"Vzz_1e21_V_per_m2": 1.31, "asymmetry": 0.44, "isotope": "43Ca", "quadrupole_coupling_size_MHz": 1.29, "highest_NQR_line_MHz": 0.271}, "Pt1": {"Vzz_1e21_V_per_m2": -5.12, "asymmetry": 0.0, "Vzz_axis": "along c"}, "Pt2": {"Vzz_1e21_V_per_m2": -3.4, "asymmetry": 0.5, "Vzz_axis": "along c (towards a neighbouring Si)"}, "Zn": {"Vzz_1e21_V_per_m2": -1.5, "asymmetry": 0.0, "isotope": "67Zn", "quadrupole_coupling_size_MHz": 4.44, "highest_NQR_line_MHz": 1.33}, "Si1": {"Vzz_1e21_V_per_m2": -2.25, "asymmetry": 0.0}, "Si2": {"Vzz_1e21_V_per_m2": -2.07, "asymmetry": 0.0}, "Si3": {"Vzz_1e21_V_per_m2": 0.17, "asymmetry": 0.05}}}, "ground_state": {"method": "r²SCAN", "program": "dft", "energy_above_hull_meV_per_atom": 0, "magnetic_order": "none"}, "notes_on_the_results": {"notes": ["At Pt2, a coarser mesh of k-points changes the gradient by 7%.", "By Löwdin's projections in the DFT code, Pt1's d orbitals hold 9.05 electrons, and dxy + dx²−y² − (dxz + dyz)/2 − dz² is +0.03, with z along the axis of Vzz; Pt2's d orbitals hold 8.96 electrons, and dxy + dx²−y² − (dxz + dyz)/2 − dz² is −0.04, with z along the axis of Vzz. These counts move charge from anions to cations, so they compare only between sites with like neighbours, and to about 0.03 electron. A positive imbalance makes Vzz more positive, but uneven p orbitals, which aren't counted, often outweigh it.", "The gradient at Pt1 and Pt2 is what is left of large parts that cancel.", "At Ca, Zn, Si1, Si2 and Si3, a coarser mesh of k-points may change the gradient by up to a quarter, or by 0.04 × 10²¹ V/m² where it is small.", "We haven't compared a gradient at Pt1 and Pt2 with measurement, so the known error doesn't cover it."]}, "run_times": {"this_property": ["r²SCAN single point with electric field gradients (10 atoms, 2,250 k-points): 3.2 min on 4 vCPUs (Intel Xeon).", "r²SCAN single point with electric field gradients on a coarser k-mesh as a check (10 atoms, 1,152 k-points): 34 s on 4 vCPUs (Intel Xeon).", "r²SCAN single point (10 atoms, 486 k-points): 28 s on 4 vCPUs (AMD EPYC).", "Together these used 17 vCPU-minutes."]}}